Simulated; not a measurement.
{"material": "amorphous Zr₀.₈Si₀.₂O₂ on 4H-SiC", "family": "amorphous insulators on GaN and silicon carbide", "design": {"channel": "4H-SiC", "host": "Zr", "guest": "Si", "share": 0.2, "nitrogen": 0}, "what": "one periodic stack of amorphous Zr₀.₈Si₀.₂O₂ and 4H-SiC(0001), with two interfaces", "formula": "Zr24C120H24O72Si126", "method": "Quenched from the melt with the learned potential PET-MAD, and partly relaxed in r²SCAN with the channel's inner planes held. The barriers use this stack's line-up, HSE06 edges for the channel, and dielectric-dependent PBE0 edges for the vibrating glass. The channel is two mirrored halves, whose backs are capped with hydrogen and face each other across a gap.", "check_against_measurements": {"summary": "Barriers for holes were compared with 18 photoemission values from three groups, mostly of simple oxides on GaN. A change of insulator within one group's values was 0.63 eV off, against 1.03 eV for predicting no change, but among the metal oxides alone it was hardly better than predicting no change. Barriers for electrons failed the same check (1.6 eV off, no better than no change), and oxynitrides, the interface's own dipole and the other properties are unchecked.", "properties": {"barrier for holes": {"bar": "missed, with an error in a change of 0.63 eV, where 0.5 was allowed and predicting no change gives 1.03", "least_change_taken_as_resolved": "0.65 eV"}}, "failed": {"barrier for electrons": "an error in a change of 1.63 eV, against a bar of 0.50 and 1.60 for predicting no change"}}, "known_limit": "Against 12 measured cases on GaN and SiC, ten of this method's conduction edges were within about 0.8 eV, as often high as low. MgO's was about 3 eV too low, and that of an oxide of Al and Ti 1.5 eV too high. So a change in the barrier for electrons between insulators was no better than predicting none.", "caveats": ["By our own rule, a cell is partly crystallised if its cations' strongest Bragg peak is over half a perfect crystal's. Glassy ones have 0.15 to 0.4 of it, and some lie between.", "The hybrid's gaps of these glasses can miss those of real films by about 2 eV either way. Silica's is 9.9 eV against a measured 8.9 (Afanas'ev and Stesmans, 2000), and MgO's barriers on GaN are 2.3 eV for holes and 0.1 for electrons, against a measured 1.2 and 2.8 (Supardan and colleagues, 2019)."], "quench_ps": 13.8, "partly_crystallised": false, "strongest_bragg_peak_of_the_cations": 0.26, "barriers_ev": {"electrons": 0.905, "holes": 2.061}, "r2scan_gap_at_one_k_point_ev": 3.024, "largest_force_left_ev_angstrom": 0.044, "structure_from_learned_potential": {"lattice_angstrom": [[9.228, 5.328, 0.0], [-9.228, 5.328, 0.0], [0.0, 0.0, 43.338]], "sites_fractional": [["Si", 0.9992, 0.5033, 0.6336], ["Si", 0.1622, 0.8323, 0.6338], ["Si", 0.0007, 0.0027, 0.6333], ["Si", 0.1707, 0.3375, 0.6342], ["Si", 0.3341, 0.675, 0.6339], ["Si", 0.3322, 0.1669, 0.6339], ["Si", 0.4972, 0.4989, 0.6302], ["Si", 0.6638, 0.8297, 0.632], ["Si", 0.5041, 0.0063, 0.6328], ["Si", 0.6669, 0.3348, 0.6307], ["Si", 0.8329, 0.6677, 0.6321], ["Si", 0.831, 0.1683, 0.6316], ["C", 0.1653, 0.6685, 0.6186], ["C", 0.3325, 0.9993, 0.6196], ["C", 0.1672, 0.169, 0.6188], ["C", 0.3324, 0.5053, 0.6183], ["C", 0.5017, 0.8379, 0.6184], ["C", 0.4979, 0.3312, 0.6175], ["C", 0.6661, 0.6662, 0.6172], ["C", 0.8321, 0.0006, 0.6187], ["C", 0.6674, 0.1688, 0.6165], ["C", 0.8335, 0.5018, 0.6176], ["C", 0.9993, 0.8357, 0.6182], ["C", 0.0007, 0.335, 0.6199], ["Si", 0.1664, 0.667, 0.5748], ["Si", 0.3329, 0.9996, 0.575], ["Si", 0.1669, 0.1672, 0.5749], ["Si", 0.3326, 0.5011, 0.5746], ["Si", 0.5001, 0.8341, 0.5745], ["Si", 0.4992, 0.3323, 0.5741], ["Si", 0.6667, 0.6667, 0.5739], ["Si", 0.8331, 0.0001, 0.5745], ["Si", 0.6666, 0.1666, 0.5736], ["Si", 0.8336, 0.5005, 0.5742], ["Si", 0.0001, 0.8338, 0.5745], ["Si", 0.0004, 0.3338, 0.575], ["C", 0.1667, 0.5, 0.5598], ["C", 0.3333, 0.8333, 0.5598], ["C", 0.1667, 1.0, 0.5598], ["C", 0.3333, 0.3333, 0.5598], ["C", 0.5, 0.6667, 0.5598], ["C", 0.5, 0.1667, 0.5598], ["C", 0.6667, 0.5, 0.5598], ["C", 0.8333, 0.8333, 0.5598], ["C", 0.6667, 1.0, 0.5598], ["C", 0.8333, 0.3333, 0.5598], ["C", 0.0, 0.6667, 0.5598], ["C", 0.0, 0.1667, 0.5598], ["Si", 0.1667, 0.5, 0.5161], ["Si", 0.3333, 0.8333, 0.5161], ["Si", 0.1667, 1.0, 0.5161], ["Si", 0.3333, 0.3333, 0.5161], ["Si", 0.5, 0.6667, 0.5161], ["Si", 0.5, 0.1667, 0.5161], ["Si", 0.6667, 0.5, 0.5161], ["Si", 0.8333, 0.8333, 0.5161], ["Si", 0.6667, 1.0, 0.5161], ["Si", 0.8333, 0.3333, 0.5161], ["Si", 0.0, 0.6667, 0.5161], ["Si", 0.0, 0.1667, 0.5161], ["C", 0.1667, 0.6667, 0.5016], ["C", 0.3333, 0.0, 0.5016], ["C", 0.1667, 0.1667, 0.5016], ["C", 0.3333, 0.5, 0.5016], ["C", 0.5, 0.8333, 0.5016], ["C", 0.5, 0.3333, 0.5016], ["C", 0.6667, 0.6667, 0.5016], ["C", 0.8333, 0.0, 0.5016], ["C", 0.6667, 0.1667, 0.5016], ["C", 0.8333, 0.5, 0.5016], ["C", 0.0, 0.8333, 0.5016], ["C", 0.0, 0.3333, 0.5016], ["Si", 0.1667, 0.6667, 0.458], ["Si", 0.3333, 0.0, 0.458], ["Si", 0.1667, 0.1667, 0.458], ["Si", 0.3333, 0.5, 0.458], ["Si", 0.5, 0.8333, 0.458], ["Si", 0.5, 0.3333, 0.458], ["Si", 0.6667, 0.6667, 0.458], ["Si", 0.8333, 0.0, 0.458], ["Si", 0.6667, 0.1667, 0.458], ["Si", 0.8333, 0.5, 0.458], ["Si", 0.0, 0.8333, 0.458], ["Si", 0.0, 0.3333, 0.458], ["C", 1.0, 0.5, 0.4436], ["C", 0.1667, 0.8333, 0.4436], ["C", 0.0, 0.0, 0.4436], ["C", 0.1667, 0.3333, 0.4436], ["C", 0.3333, 0.6667, 0.4436], ["C", 0.3333, 0.1667, 0.4436], ["C", 0.5, 0.5, 0.4436], ["C", 0.6667, 0.8333, 0.4436], ["C", 0.5, 1.0, 0.4436], ["C", 0.6667, 0.3333, 0.4436], ["C", 0.8333, 0.6667, 0.4436], ["C", 0.8333, 0.1667, 0.4436], ["Si", 1.0, 0.5, 0.3999], ["Si", 0.1667, 0.8333, 0.3999], ["Si", 0.0, 0.0, 0.3999], ["Si", 0.1667, 0.3333, 0.3999], ["Si", 0.3333, 0.6667, 0.3999], ["Si", 0.3333, 0.1667, 0.3999], ["Si", 0.5, 0.5, 0.3999], ["Si", 0.6667, 0.8333, 0.3999], ["Si", 0.5, 1.0, 0.3999], ["Si", 0.6667, 0.3333, 0.3999], ["Si", 0.8333, 0.6667, 0.3999], ["Si", 0.8333, 0.1667, 0.3999], ["C", 0.1667, 0.6667, 0.3854], ["C", 0.3333, 0.0, 0.3854], ["C", 0.1667, 0.1667, 0.3854], ["C", 0.3333, 0.5, 0.3854], ["C", 0.5, 0.8333, 0.3854], ["C", 0.5, 0.3333, 0.3854], ["C", 0.6667, 0.6667, 0.3854], ["C", 0.8333, 0.0, 0.3854], ["C", 0.6667, 0.1667, 0.3854], ["C", 0.8333, 0.5, 0.3854], ["C", 0.0, 0.8333, 0.3854], ["C", 0.0, 0.3333, 0.3854], ["H", 0.1667, 0.6667, 0.3607], ["H", 0.3333, 0.0, 0.3607], ["H", 0.1667, 0.1667, 0.3607], ["H", 0.3333, 0.5, 0.3607], ["H", 0.5, 0.8333, 0.3607], ["H", 0.5, 0.3333, 0.3607], ["H", 0.6667, 0.6667, 0.3607], ["H", 0.8333, 0.0, 0.3607], ["H", 0.6667, 0.1667, 0.3607], ["H", 0.8333, 0.5, 0.3607], ["H", 0.0, 0.8333, 0.3607], ["H", 0.0, 0.3333, 0.3607], ["Si", 0.0003, 0.5048, 0.9988], ["Si", 0.1748, 0.8443, 0.9976], ["Si", 0.0003, 0.006, 0.0009], ["Si", 0.1705, 0.3383, 0.0001], ["Si", 0.3353, 0.6684, 0.9981], ["Si", 0.3317, 0.1703, 0.0015], ["Si", 0.5034, 0.505, 0.0011], ["Si", 0.6712, 0.8401, 0.9997], ["Si", 0.5016, 0.0042, 0.0012], ["Si", 0.6707, 0.3421, 0.9984], ["Si", 0.8364, 0.6737, 0.0011], ["Si", 0.833, 0.1712, 0.9994], ["C", 0.1699, 0.6734, 0.0118], ["C", 0.3352, 0.0046, 0.0148], ["C", 0.1667, 0.1712, 0.0154], ["C", 0.3363, 0.5053, 0.0146], ["C", 0.5006, 0.8348, 0.0138], ["C", 0.5021, 0.3368, 0.0139], ["C", 0.6689, 0.6725, 0.0149], ["C", 0.8341, 0.006, 0.0149], ["C", 0.6682, 0.1735, 0.014], ["C", 0.8354, 0.5051, 0.0146], ["C", 0.0065, 0.8397, 0.0136], ["C", 0.0013, 0.3376, 0.0134], ["Si", 0.1673, 0.6683, 0.0571], ["Si", 0.333, 0.0001, 0.0583], ["Si", 0.1664, 0.1675, 0.0585], ["Si", 0.334, 0.5014, 0.0581], ["Si", 0.4999, 0.8328, 0.0578], ["Si", 0.5008, 0.3338, 0.058], ["Si", 0.6668, 0.6678, 0.0583], ["Si", 0.8333, 0.0012, 0.0582], ["Si", 0.6672, 0.1683, 0.0578], ["Si", 0.8335, 0.5004, 0.0579], ["Si", 0.0019, 0.8344, 0.0578], ["Si", 0.9999, 0.3337, 0.0576], ["C", 0.1667, 0.5, 0.0725], ["C", 0.3333, 0.8333, 0.0725], ["C", 0.1667, 1.0, 0.0725], ["C", 0.3333, 0.3333, 0.0725], ["C", 0.5, 0.6667, 0.0725], ["C", 0.5, 0.1667, 0.0725], ["C", 0.6667, 0.5, 0.0725], ["C", 0.8333, 0.8333, 0.0725], ["C", 0.6667, 1.0, 0.0725], ["C", 0.8333, 0.3333, 0.0725], ["C", 0.0, 0.6667, 0.0725], ["C", 0.0, 0.1667, 0.0725], ["Si", 0.1667, 0.5, 0.1162], ["Si", 0.3333, 0.8333, 0.1162], ["Si", 0.1667, 1.0, 0.1162], ["Si", 0.3333, 0.3333, 0.1162], ["Si", 0.5, 0.6667, 0.1162], ["Si", 0.5, 0.1667, 0.1162], ["Si", 0.6667, 0.5, 0.1162], ["Si", 0.8333, 0.8333, 0.1162], ["Si", 0.6667, 1.0, 0.1162], ["Si", 0.8333, 0.3333, 0.1162], ["Si", 0.0, 0.6667, 0.1162], ["Si", 0.0, 0.1667, 0.1162], ["C", 0.1667, 0.6667, 0.1307], ["C", 0.3333, 0.0, 0.1307], ["C", 0.1667, 0.1667, 0.1307], ["C", 0.3333, 0.5, 0.1307], ["C", 0.5, 0.8333, 0.1307], ["C", 0.5, 0.3333, 0.1307], ["C", 0.6667, 0.6667, 0.1307], ["C", 0.8333, 0.0, 0.1307], ["C", 0.6667, 0.1667, 0.1307], ["C", 0.8333, 0.5, 0.1307], ["C", 0.0, 0.8333, 0.1307], ["C", 0.0, 0.3333, 0.1307], ["Si", 0.1667, 0.6667, 0.1743], ["Si", 0.3333, 0.0, 0.1743], ["Si", 0.1667, 0.1667, 0.1743], ["Si", 0.3333, 0.5, 0.1743], ["Si", 0.5, 0.8333, 0.1743], ["Si", 0.5, 0.3333, 0.1743], ["Si", 0.6667, 0.6667, 0.1743], ["Si", 0.8333, 0.0, 0.1743], ["Si", 0.6667, 0.1667, 0.1743], ["Si", 0.8333, 0.5, 0.1743], ["Si", 0.0, 0.8333, 0.1743], ["Si", 0.0, 0.3333, 0.1743], ["C", 1.0, 0.5, 0.1887], ["C", 0.1667, 0.8333, 0.1887], ["C", 0.0, 0.0, 0.1887], ["C", 0.1667, 0.3333, 0.1887], ["C", 0.3333, 0.6667, 0.1887], ["C", 0.3333, 0.1667, 0.1887], ["C", 0.5, 0.5, 0.1887], ["C", 0.6667, 0.8333, 0.1887], ["C", 0.5, 1.0, 0.1887], ["C", 0.6667, 0.3333, 0.1887], ["C", 0.8333, 0.6667, 0.1887], ["C", 0.8333, 0.1667, 0.1887], ["Si", 1.0, 0.5, 0.2324], ["Si", 0.1667, 0.8333, 0.2324], ["Si", 0.0, 0.0, 0.2324], ["Si", 0.1667, 0.3333, 0.2324], ["Si", 0.3333, 0.6667, 0.2324], ["Si", 0.3333, 0.1667, 0.2324], ["Si", 0.5, 0.5, 0.2324], ["Si", 0.6667, 0.8333, 0.2324], ["Si", 0.5, 1.0, 0.2324], ["Si", 0.6667, 0.3333, 0.2324], ["Si", 0.8333, 0.6667, 0.2324], ["Si", 0.8333, 0.1667, 0.2324], ["C", 0.1667, 0.6667, 0.2469], ["C", 0.3333, 0.0, 0.2469], ["C", 0.1667, 0.1667, 0.2469], ["C", 0.3333, 0.5, 0.2469], ["C", 0.5, 0.8333, 0.2469], ["C", 0.5, 0.3333, 0.2469], ["C", 0.6667, 0.6667, 0.2469], ["C", 0.8333, 0.0, 0.2469], ["C", 0.6667, 0.1667, 0.2469], ["C", 0.8333, 0.5, 0.2469], ["C", 0.0, 0.8333, 0.2469], ["C", 0.0, 0.3333, 0.2469], ["H", 0.1667, 0.6667, 0.2716], ["H", 0.3333, 0.0, 0.2716], ["H", 0.1667, 0.1667, 0.2716], ["H", 0.3333, 0.5, 0.2716], ["H", 0.5, 0.8333, 0.2716], ["H", 0.5, 0.3333, 0.2716], ["H", 0.6667, 0.6667, 0.2716], ["H", 0.8333, 0.0, 0.2716], ["H", 0.6667, 0.1667, 0.2716], ["H", 0.8333, 0.5, 0.2716], ["H", 0.0, 0.8333, 0.2716], ["H", 0.0, 0.3333, 0.2716], ["Zr", 0.3312, 0.385, 0.7062], ["O", 0.8291, 0.6625, 0.67], ["O", 0.2513, 0.9964, 0.8008], ["Zr", 0.562, 0.7086, 0.875], ["O", 0.4954, 0.4193, 0.7818], ["O", 0.1972, 0.5222, 0.7947], ["Zr", 0.5796, 0.0625, 0.8647], ["Zr", 0.4462, 0.8084, 0.7105], ["O", 0.3907, 0.1073, 0.9123], ["Zr", 0.8247, 0.9849, 0.6982], ["O", 0.0452, 0.389, 0.9104], ["O", 0.7361, 0.2026, 0.8381], ["O", 0.5091, 0.5046, 0.9629], ["O", 0.6954, 0.8731, 0.9025], ["O", 0.519, 0.1916, 0.7704], ["O", 0.6436, 0.9763, 0.7193], ["O", 0.7703, 0.808, 0.7258], ["O", 0.3457, 0.6165, 0.8979], ["O", 0.9441, 0.2091, 0.7862], ["O", 0.3443, 0.9218, 0.7201], ["Zr", 0.344, 0.4792, 0.9325], ["O", 0.6626, 0.8164, 0.6702], ["O", 0.6718, 0.3182, 0.6684], ["O", 0.3309, 0.6565, 0.9591], ["O", 0.633, 0.3694, 0.8236], ["Zr", 0.8722, 0.7763, 0.7612], ["Zr", 0.2273, 0.0019, 0.7062], ["Zr", 0.9282, 0.6548, 0.8679], ["O", 0.4528, 0.6063, 0.8297], ["Zr", 0.2954, 0.1619, 0.8765], ["O", 0.1093, 0.5937, 0.7371], ["Zr", 0.6346, 0.9884, 0.9339], ["O", 0.4988, 0.998, 0.9638], ["O", 0.3764, 0.7152, 0.7582], ["Si", 0.7795, 0.3553, 0.8213], ["O", 0.5474, 0.8725, 0.8451], ["Si", 0.0752, 0.277, 0.8911], ["O", 0.1158, 0.712, 0.8905], ["Si", 0.2623, 0.0349, 0.9377], ["O", 0.708, 0.661, 0.8558], ["O", 0.2322, 0.2495, 0.7972], ["Si", 0.2163, 0.5597, 0.7581], ["O", 0.3418, 0.7073, 0.6708], ["Zr", 0.2689, 0.7372, 0.9178], ["O", 0.5306, 0.0348, 0.6712], ["Zr", 0.6238, 0.5604, 0.8149], ["Zr", 0.0878, 0.188, 0.7631], ["O", 0.8299, 0.6819, 0.9639], ["O", 0.919, 0.1268, 0.7315], ["O", 0.9564, 0.1124, 0.8988], ["O", 0.3265, 0.1599, 0.6717], ["Zr", 0.7666, 0.1547, 0.7606], ["Zr", 0.4111, 0.2079, 0.8058], ["O", 0.385, 0.3367, 0.8462], ["Zr", 0.6489, 0.3925, 0.7559], ["O", 0.1343, 0.0565, 0.8472], ["O", 0.2058, 0.8739, 0.9572], ["Si", 0.6729, 0.185, 0.6869], ["Zr", 0.8577, 0.3491, 0.9297], ["O", 0.132, 0.0043, 0.9135], ["O", 0.9962, 0.5163, 0.6711], ["O", 0.0975, 0.3256, 0.8554], ["O", 0.8071, 0.16, 0.6711], ["O", 0.4324, 0.1121, 0.8504], ["O", 0.1913, 0.3505, 0.9631], ["O", 0.9913, 0.5009, 0.9613], ["O", 0.8, 0.3458, 0.7834], ["O", 0.2385, 0.303, 0.9021], ["O", 0.8116, 0.5812, 0.7271], ["O", 0.2245, 0.1749, 0.7282], ["O", 0.1897, 0.3466, 0.6717], ["O", 0.9927, 0.0049, 0.9638], ["O", 0.9003, 0.4925, 0.8403], ["O", 0.8597, 0.7358, 0.9059], ["O", 0.8018, 0.4708, 0.9034], ["O", 0.5339, 0.4113, 0.7198], ["O", 0.6731, 0.7532, 0.7886], ["Zr", 0.7035, 0.5484, 0.9312], ["O", 0.6829, 0.8582, 0.962], ["O", 0.2103, 0.4121, 0.7426], ["Zr", 0.0044, 0.6482, 0.7049], ["O", 0.0452, 0.8425, 0.7295], ["O", 0.1432, 0.8289, 0.6721], ["O", 0.6874, 0.3658, 0.9601], ["Si", 0.0988, 0.9507, 0.8172], ["Zr", 0.2515, 0.4085, 0.8249], ["O", 0.5385, 0.5458, 0.9067], ["O", 0.8144, 0.1692, 0.9609], ["O", 0.313, 0.1579, 0.9641], ["Zr", 0.9125, 0.9328, 0.9223], ["O", 0.004, 0.7902, 0.8315], ["O", 0.7052, 0.16, 0.9044], ["O", 0.6203, 0.9929, 0.7847], ["O", 0.4648, 0.6151, 0.714], ["O", 0.7097, 0.2481, 0.7219], ["Zr", 0.5175, 0.7958, 0.7979], ["O", 0.992, 0.0043, 0.6712], ["Zr", 0.6536, 0.6147, 0.6999], ["O", 0.4959, 0.4893, 0.6675], ["O", 0.7845, 0.5905, 0.7842], ["O", 0.0014, 0.9627, 0.7871], ["O", 0.4547, 0.9002, 0.904]]}, "structure_after_r2scan": {"lattice_angstrom": [[9.228, 5.328, 0.0], [-9.228, 5.328, 0.0], [0.0, 0.0, 43.338]], "sites_fractional": [["Si", 0.9984, 0.4996, 0.6331], ["Si", 0.1611, 0.8286, 0.6334], ["Si", 0.9991, 0.999, 0.6331], ["Si", 0.1697, 0.3341, 0.634], ["Si", 0.333, 0.6709, 0.6338], ["Si", 0.3308, 0.1637, 0.6341], ["Si", 0.4967, 0.495, 0.6302], ["Si", 0.662, 0.826, 0.632], ["Si", 0.5027, 0.0034, 0.6326], ["Si", 0.6667, 0.332, 0.6305], ["Si", 0.8317, 0.664, 0.632], ["Si", 0.8302, 0.1646, 0.6316], ["C", 0.1649, 0.6654, 0.6184], ["C", 0.3314, 0.9968, 0.6197], ["C", 0.166, 0.1659, 0.6187], ["C", 0.3322, 0.5023, 0.6183], ["C", 0.5003, 0.8351, 0.6185], ["C", 0.4973, 0.3281, 0.6175], ["C", 0.665, 0.6631, 0.6173], ["C", 0.8308, 0.9974, 0.6187], ["C", 0.6667, 0.166, 0.6165], ["C", 0.8328, 0.499, 0.6174], ["C", 0.9982, 0.8325, 0.6182], ["C", 0.9997, 0.3317, 0.6197], ["Si", 0.1663, 0.6665, 0.5747], ["Si", 0.3327, 0.9992, 0.575], ["Si", 0.1667, 0.1665, 0.5749], ["Si", 0.3326, 0.5006, 0.5746], ["Si", 0.4999, 0.8337, 0.5746], ["Si", 0.499, 0.3317, 0.5741], ["Si", 0.6665, 0.6661, 0.574], ["Si", 0.8328, 0.9995, 0.5745], ["Si", 0.6666, 0.1662, 0.5736], ["Si", 0.8334, 0.5001, 0.5741], ["Si", 0.9998, 0.8332, 0.5745], ["Si", 0.0002, 0.3331, 0.5749], ["C", 0.1667, 0.5, 0.5598], ["C", 0.3333, 0.8333, 0.5598], ["C", 0.1667, 1.0, 0.5598], ["C", 0.3333, 0.3333, 0.5598], ["C", 0.5, 0.6667, 0.5598], ["C", 0.5, 0.1667, 0.5598], ["C", 0.6667, 0.5, 0.5598], ["C", 0.8333, 0.8333, 0.5598], ["C", 0.6667, 1.0, 0.5598], ["C", 0.8333, 0.3333, 0.5598], ["C", 0.0, 0.6667, 0.5598], ["C", 0.0, 0.1667, 0.5598], ["Si", 0.1667, 0.5, 0.5161], ["Si", 0.3333, 0.8333, 0.5161], ["Si", 0.1667, 1.0, 0.5161], ["Si", 0.3333, 0.3333, 0.5161], ["Si", 0.5, 0.6667, 0.5161], ["Si", 0.5, 0.1667, 0.5161], ["Si", 0.6667, 0.5, 0.5161], ["Si", 0.8333, 0.8333, 0.5161], ["Si", 0.6667, 1.0, 0.5161], ["Si", 0.8333, 0.3333, 0.5161], ["Si", 0.0, 0.6667, 0.5161], ["Si", 0.0, 0.1667, 0.5161], ["C", 0.1667, 0.6667, 0.5016], ["C", 0.3333, 0.0, 0.5016], ["C", 0.1667, 0.1667, 0.5016], ["C", 0.3333, 0.5, 0.5016], ["C", 0.5, 0.8333, 0.5016], ["C", 0.5, 0.3333, 0.5016], ["C", 0.6667, 0.6667, 0.5016], ["C", 0.8333, 0.0, 0.5016], ["C", 0.6667, 0.1667, 0.5016], ["C", 0.8333, 0.5, 0.5016], ["C", 0.0, 0.8333, 0.5016], ["C", 0.0, 0.3333, 0.5016], ["Si", 0.1667, 0.6667, 0.458], ["Si", 0.3333, 0.0, 0.458], ["Si", 0.1667, 0.1667, 0.458], ["Si", 0.3333, 0.5, 0.458], ["Si", 0.5, 0.8333, 0.458], ["Si", 0.5, 0.3333, 0.458], ["Si", 0.6667, 0.6667, 0.458], ["Si", 0.8333, 0.0, 0.458], ["Si", 0.6667, 0.1667, 0.458], ["Si", 0.8333, 0.5, 0.458], ["Si", 0.0, 0.8333, 0.458], ["Si", 0.0, 0.3333, 0.458], ["C", 1.0, 0.5, 0.4436], ["C", 0.1667, 0.8333, 0.4436], ["C", 0.0, 0.0, 0.4436], ["C", 0.1667, 0.3333, 0.4436], ["C", 0.3333, 0.6667, 0.4436], ["C", 0.3333, 0.1667, 0.4436], ["C", 0.5, 0.5, 0.4436], ["C", 0.6667, 0.8333, 0.4436], ["C", 0.5, 1.0, 0.4436], ["C", 0.6667, 0.3333, 0.4436], ["C", 0.8333, 0.6667, 0.4436], ["C", 0.8333, 0.1667, 0.4436], ["Si", 1.0, 0.5, 0.3999], ["Si", 0.1667, 0.8333, 0.3999], ["Si", 0.0, 0.0, 0.3999], ["Si", 0.1667, 0.3333, 0.3999], ["Si", 0.3333, 0.6667, 0.3999], ["Si", 0.3333, 0.1667, 0.3999], ["Si", 0.5, 0.5, 0.3999], ["Si", 0.6667, 0.8333, 0.3999], ["Si", 0.5, 1.0, 0.3999], ["Si", 0.6667, 0.3333, 0.3999], ["Si", 0.8333, 0.6667, 0.3999], ["Si", 0.8333, 0.1667, 0.3999], ["C", 0.1667, 0.6667, 0.3854], ["C", 0.3333, 0.0, 0.3854], ["C", 0.1667, 0.1667, 0.3854], ["C", 0.3333, 0.5, 0.3854], ["C", 0.5, 0.8333, 0.3854], ["C", 0.5, 0.3333, 0.3854], ["C", 0.6667, 0.6667, 0.3854], ["C", 0.8333, 0.0, 0.3854], ["C", 0.6667, 0.1667, 0.3854], ["C", 0.8333, 0.5, 0.3854], ["C", 0.0, 0.8333, 0.3854], ["C", 0.0, 0.3333, 0.3854], ["H", 0.1667, 0.6667, 0.3607], ["H", 0.3333, 0.0, 0.3607], ["H", 0.1667, 0.1667, 0.3607], ["H", 0.3333, 0.5, 0.3607], ["H", 0.5, 0.8333, 0.3607], ["H", 0.5, 0.3333, 0.3607], ["H", 0.6667, 0.6667, 0.3607], ["H", 0.8333, 0.0, 0.3607], ["H", 0.6667, 0.1667, 0.3607], ["H", 0.8333, 0.5, 0.3607], ["H", 0.0, 0.8333, 0.3607], ["H", 0.0, 0.3333, 0.3607], ["Si", 0.9991, 0.5009, 0.9983], ["Si", 0.1736, 0.84, 0.9981], ["Si", 0.9999, 0.0026, 0.0008], ["Si", 0.1692, 0.3343, 0.0002], ["Si", 0.3343, 0.6646, 0.9982], ["Si", 0.3302, 0.1663, 0.0013], ["Si", 0.5022, 0.5015, 0.0011], ["Si", 0.6706, 0.837, 0.0], ["Si", 0.5006, 0.0008, 0.0011], ["Si", 0.6695, 0.3382, 0.9986], ["Si", 0.8351, 0.6709, 0.0006], ["Si", 0.8315, 0.167, 0.9996], ["C", 0.1685, 0.6694, 0.0117], ["C", 0.3346, 0.0016, 0.0149], ["C", 0.1661, 0.168, 0.0154], ["C", 0.3353, 0.502, 0.0146], ["C", 0.5, 0.832, 0.0138], ["C", 0.5006, 0.3333, 0.0138], ["C", 0.668, 0.6694, 0.0148], ["C", 0.834, 0.0031, 0.015], ["C", 0.6672, 0.1702, 0.014], ["C", 0.8349, 0.503, 0.0142], ["C", 0.005, 0.8362, 0.0136], ["C", 0.0003, 0.3344, 0.0133], ["Si", 0.1669, 0.6674, 0.057], ["Si", 0.333, 0.9997, 0.0582], ["Si", 0.1662, 0.1669, 0.0584], ["Si", 0.3338, 0.5008, 0.058], ["Si", 0.4997, 0.8322, 0.0577], ["Si", 0.5003, 0.333, 0.0579], ["Si", 0.6666, 0.6672, 0.0582], ["Si", 0.8334, 0.0008, 0.0582], ["Si", 0.6669, 0.1677, 0.0578], ["Si", 0.8335, 0.5002, 0.0577], ["Si", 0.0015, 0.8336, 0.0577], ["Si", 0.9996, 0.3331, 0.0574], ["C", 0.1667, 0.5, 0.0725], ["C", 0.3333, 0.8333, 0.0725], ["C", 0.1667, 1.0, 0.0725], ["C", 0.3333, 0.3333, 0.0725], ["C", 0.5, 0.6667, 0.0725], ["C", 0.5, 0.1667, 0.0725], ["C", 0.6667, 0.5, 0.0725], ["C", 0.8333, 0.8333, 0.0725], ["C", 0.6667, 1.0, 0.0725], ["C", 0.8333, 0.3333, 0.0725], ["C", 0.0, 0.6667, 0.0725], ["C", 0.0, 0.1667, 0.0725], ["Si", 0.1667, 0.5, 0.1162], ["Si", 0.3333, 0.8333, 0.1162], ["Si", 0.1667, 1.0, 0.1162], ["Si", 0.3333, 0.3333, 0.1162], ["Si", 0.5, 0.6667, 0.1162], ["Si", 0.5, 0.1667, 0.1162], ["Si", 0.6667, 0.5, 0.1162], ["Si", 0.8333, 0.8333, 0.1162], ["Si", 0.6667, 1.0, 0.1162], ["Si", 0.8333, 0.3333, 0.1162], ["Si", 0.0, 0.6667, 0.1162], ["Si", 0.0, 0.1667, 0.1162], ["C", 0.1667, 0.6667, 0.1307], ["C", 0.3333, 0.0, 0.1307], ["C", 0.1667, 0.1667, 0.1307], ["C", 0.3333, 0.5, 0.1307], ["C", 0.5, 0.8333, 0.1307], ["C", 0.5, 0.3333, 0.1307], ["C", 0.6667, 0.6667, 0.1307], ["C", 0.8333, 0.0, 0.1307], ["C", 0.6667, 0.1667, 0.1307], ["C", 0.8333, 0.5, 0.1307], ["C", 0.0, 0.8333, 0.1307], ["C", 0.0, 0.3333, 0.1307], ["Si", 0.1667, 0.6667, 0.1743], ["Si", 0.3333, 0.0, 0.1743], ["Si", 0.1667, 0.1667, 0.1743], ["Si", 0.3333, 0.5, 0.1743], ["Si", 0.5, 0.8333, 0.1743], ["Si", 0.5, 0.3333, 0.1743], ["Si", 0.6667, 0.6667, 0.1743], ["Si", 0.8333, 0.0, 0.1743], ["Si", 0.6667, 0.1667, 0.1743], ["Si", 0.8333, 0.5, 0.1743], ["Si", 0.0, 0.8333, 0.1743], ["Si", 0.0, 0.3333, 0.1743], ["C", 1.0, 0.5, 0.1887], ["C", 0.1667, 0.8333, 0.1887], ["C", 0.0, 0.0, 0.1887], ["C", 0.1667, 0.3333, 0.1887], ["C", 0.3333, 0.6667, 0.1887], ["C", 0.3333, 0.1667, 0.1887], ["C", 0.5, 0.5, 0.1887], ["C", 0.6667, 0.8333, 0.1887], ["C", 0.5, 1.0, 0.1887], ["C", 0.6667, 0.3333, 0.1887], ["C", 0.8333, 0.6667, 0.1887], ["C", 0.8333, 0.1667, 0.1887], ["Si", 1.0, 0.5, 0.2324], ["Si", 0.1667, 0.8333, 0.2324], ["Si", 0.0, 0.0, 0.2324], ["Si", 0.1667, 0.3333, 0.2324], ["Si", 0.3333, 0.6667, 0.2324], ["Si", 0.3333, 0.1667, 0.2324], ["Si", 0.5, 0.5, 0.2324], ["Si", 0.6667, 0.8333, 0.2324], ["Si", 0.5, 1.0, 0.2324], ["Si", 0.6667, 0.3333, 0.2324], ["Si", 0.8333, 0.6667, 0.2324], ["Si", 0.8333, 0.1667, 0.2324], ["C", 0.1667, 0.6667, 0.2469], ["C", 0.3333, 0.0, 0.2469], ["C", 0.1667, 0.1667, 0.2469], ["C", 0.3333, 0.5, 0.2469], ["C", 0.5, 0.8333, 0.2469], ["C", 0.5, 0.3333, 0.2469], ["C", 0.6667, 0.6667, 0.2469], ["C", 0.8333, 0.0, 0.2469], ["C", 0.6667, 0.1667, 0.2469], ["C", 0.8333, 0.5, 0.2469], ["C", 0.0, 0.8333, 0.2469], ["C", 0.0, 0.3333, 0.2469], ["H", 0.1667, 0.6667, 0.2716], ["H", 0.3333, 0.0, 0.2716], ["H", 0.1667, 0.1667, 0.2716], ["H", 0.3333, 0.5, 0.2716], ["H", 0.5, 0.8333, 0.2716], ["H", 0.5, 0.3333, 0.2716], ["H", 0.6667, 0.6667, 0.2716], ["H", 0.8333, 0.0, 0.2716], ["H", 0.6667, 0.1667, 0.2716], ["H", 0.8333, 0.5, 0.2716], ["H", 0.0, 0.8333, 0.2716], ["H", 0.0, 0.3333, 0.2716], ["Zr", 0.3278, 0.3656, 0.705], ["O", 0.8266, 0.6559, 0.6699], ["O", 0.2458, 0.9738, 0.8003], ["Zr", 0.559, 0.6902, 0.875], ["O", 0.4894, 0.3954, 0.7815], ["O", 0.1863, 0.493, 0.794], ["Zr", 0.5748, 0.0416, 0.8645], ["Zr", 0.4425, 0.789, 0.7112], ["O", 0.3866, 0.0965, 0.9127], ["Zr", 0.8208, 0.9713, 0.6982], ["O", 0.0387, 0.3707, 0.9101], ["O", 0.7311, 0.1803, 0.8378], ["O", 0.508, 0.4996, 0.9629], ["O", 0.6879, 0.854, 0.9028], ["O", 0.5163, 0.1701, 0.7704], ["O", 0.6387, 0.9563, 0.7208], ["O", 0.7722, 0.794, 0.7255], ["O", 0.343, 0.6035, 0.8985], ["O", 0.9301, 0.1769, 0.7861], ["O", 0.338, 0.9006, 0.7197], ["Zr", 0.3406, 0.4644, 0.9324], ["O", 0.6577, 0.81, 0.6701], ["O", 0.6743, 0.3172, 0.6682], ["O", 0.3299, 0.6493, 0.9592], ["O", 0.6271, 0.3461, 0.8232], ["Zr", 0.8677, 0.7564, 0.7615], ["Zr", 0.2262, 0.9878, 0.7062], ["Zr", 0.9237, 0.6358, 0.8679], ["O", 0.4469, 0.5833, 0.8292], ["Zr", 0.291, 0.1431, 0.8763], ["O", 0.1054, 0.5753, 0.7367], ["Zr", 0.6312, 0.9774, 0.9342], ["O", 0.4978, 0.9926, 0.9636], ["O", 0.3698, 0.6922, 0.7585], ["Si", 0.7743, 0.3332, 0.8211], ["O", 0.5416, 0.85, 0.8452], ["Si", 0.0691, 0.2571, 0.8915], ["O", 0.111, 0.695, 0.8906], ["Si", 0.2579, 0.0245, 0.9382], ["O", 0.7018, 0.6401, 0.8551], ["O", 0.225, 0.2283, 0.7968], ["Si", 0.21, 0.5376, 0.7577], ["O", 0.3395, 0.6971, 0.671], ["Zr", 0.2648, 0.7236, 0.9183], ["O", 0.5289, 0.0329, 0.6712], ["Zr", 0.6181, 0.5368, 0.8146], ["Zr", 0.0813, 0.1709, 0.7626], ["O", 0.8279, 0.6789, 0.9631], ["O", 0.9159, 0.118, 0.7304], ["O", 0.9496, 0.0929, 0.8997], ["O", 0.324, 0.1566, 0.6721], ["Zr", 0.7554, 0.13, 0.7603], ["Zr", 0.4044, 0.1845, 0.8054], ["O", 0.3807, 0.3155, 0.8454], ["Zr", 0.6446, 0.3724, 0.7555], ["O", 0.1304, 0.0354, 0.8468], ["O", 0.2037, 0.8656, 0.9578], ["Si", 0.6724, 0.1813, 0.6859], ["Zr", 0.8544, 0.3367, 0.9299], ["O", 0.1266, 0.987, 0.9136], ["O", 0.9948, 0.5081, 0.6706], ["O", 0.0903, 0.301, 0.8554], ["O", 0.8045, 0.1528, 0.671], ["O", 0.4264, 0.0899, 0.8503], ["O", 0.1884, 0.3432, 0.9631], ["O", 0.99, 0.4934, 0.9607], ["O", 0.7951, 0.3234, 0.7833], ["O", 0.2331, 0.286, 0.9022], ["O", 0.8106, 0.5653, 0.7268], ["O", 0.2199, 0.1578, 0.728], ["O", 0.1883, 0.3405, 0.6714], ["O", 0.994, 0.9996, 0.9637], ["O", 0.8932, 0.4714, 0.8404], ["O", 0.8546, 0.7197, 0.905], ["O", 0.7964, 0.4562, 0.9035], ["O", 0.5324, 0.3946, 0.7195], ["O", 0.6687, 0.7303, 0.7882], ["Zr", 0.6991, 0.5352, 0.9314], ["O", 0.6835, 0.8526, 0.9622], ["O", 0.2062, 0.3931, 0.7417], ["Zr", 0.0047, 0.6363, 0.7047], ["O", 0.0443, 0.8284, 0.7293], ["O", 0.1424, 0.8215, 0.6717], ["O", 0.6851, 0.3581, 0.9602], ["Si", 0.0934, 0.9294, 0.8168], ["Zr", 0.2454, 0.3863, 0.8251], ["O", 0.5323, 0.5237, 0.9059], ["O", 0.8105, 0.161, 0.9611], ["O", 0.31, 0.1506, 0.9638], ["Zr", 0.9065, 0.9137, 0.9234], ["O", 0.9977, 0.7678, 0.8306], ["O", 0.7018, 0.1459, 0.9041], ["O", 0.6124, 0.9691, 0.7853], ["O", 0.4637, 0.5982, 0.7143], ["O", 0.7027, 0.2317, 0.7216], ["Zr", 0.5124, 0.7722, 0.798], ["O", 0.9886, 0.997, 0.671], ["Zr", 0.6518, 0.5988, 0.7001], ["O", 0.4958, 0.48, 0.6674], ["O", 0.7785, 0.567, 0.7837], ["O", 0.9972, 0.9424, 0.7868], ["O", 0.4496, 0.8874, 0.9043]]}, "definitions": "The barrier for holes is the channel's valence edge less the insulator's, and that for electrons is the insulator's conduction edge less the channel's. By our own rule, the glass's valence edge passes over one filled level for every 20 anions, which in oxides usually puts it 0.2 to 0.7 eV under the highest, and with nitrogen can put it further. Its conduction edge passes over up to as many empty levels that are spread over fewer than ten atoms.", "run_times": ["r²SCAN and HSE06 on the channel's crystal (8 atoms): 8 s on 16 vCPUs (Intel Xeon).", "melt, quench and vibrations of the glass with PET-MAD, 6 runs (105 atoms): 1,976 to 2,163 s each on 4 vCPUs (AMD EPYC).", "r²SCAN relaxation of the glass in the DFT code, 6 runs (105 atoms): 172 to 545 s each on 16 vCPUs (AMD EPYC, Intel Xeon).", "levels of the glass in the DFT code, once with HSE06 and twice with dielectric-dependent PBE0, 6 runs (105 atoms): 219 to 463 s each on 16 vCPUs (AMD EPYC, Intel Xeon).", "melt and quench of the insulator on the channel with PET-MAD, 10 runs (270 atoms): 1,200 to 1,370 s each on 16 vCPUs (AMD EPYC).", "r²SCAN relaxation of the stack in the DFT code, 10 runs (366 atoms): 164 to 608 s each on 16 vCPUs (AMD EPYC, Intel Xeon)."]}